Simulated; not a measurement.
{"formula": "BaCoGa3", "space_group": "Pm-3m", "property": "electric field gradients and quadrupole couplings", "method": {"name": "r²SCAN", "program": "dft", "known_error": "In our tests on 74 crystals, none a known magnet or with a U, 83 quadrupole couplings lay typically 10% from the measured ones, but small ones can be far off, and in four salts with nearly degenerate d orbitals Fe's Mössbauer splittings were mostly 1.6 to 3 times too large."}, "notes": ["The gradients are for atoms at rest. Vzz is the tensor's principal value of largest size. A coupling is the size of eQVzz/h, for the isotope's tabulated quadrupole moment Q (Stone, IAEA, INDC(NDS)-0833, 2021).", "The gradients are those of the magnetic state, whose order, uneven filling of the orbitals or slight distortion can give a site a gradient or an asymmetry that the structure's symmetry forbids. Where it makes a site's atoms differ, the largest is given. An NQR line leaves out the hyperfine field of that order, which would split it.", "The remaining notes are on the crystal's structure and ground state.", "r²SCAN puts the magnetic metals Cr, Fe and Co too low in energy beside many of their compounds, so one that has been made can seem unstable, most of all where that element is among its competing phases."], "caution": "Some of these results are doubtful; see the notes after them.", "values": {"sites": {"Ba": {"Vzz_1e21_V_per_m2": null}, "Co": {"Vzz_1e21_V_per_m2": -0.73, "asymmetry": 0.0, "isotope": "59Co", "quadrupole_coupling_size_MHz": 7.42, "highest_NQR_line_MHz": 1.59}, "Ga": {"Vzz_1e21_V_per_m2": -15.9, "asymmetry": 0.0, "Vzz_axis": "along ⟨100⟩ (towards a neighbouring Co)", "isotope": "69Ga", "quadrupole_coupling_size_MHz": 65.9, "highest_NQR_line_MHz": 32.9}}}, "structure": {"cell": {"a": 4.681}, "sites": [["Ba", "1a", 0, 0, 0], ["Co", "1b", 0.5, 0.5, 0.5], ["Ga", "3c", 0, 0.5, 0.5]], "relaxed_in": "r²SCAN", "starting_structure": "a calculated one from the Alexandria database"}, "ground_state": {"method": "r²SCAN", "program": "dft", "energy_above_hull_meV_per_atom": 96, "magnetic_order": "antiferromagnetic"}, "notes_on_the_results": {"notes": ["In 10²¹ V/m², Vzz comes out as −0.02 (asymmetry 0.00) at Ba. That isn't given as a value, since it changes much with the k-points.", "Among the atoms of Ga, Vzz lies along 3 different directions.", "By Löwdin's projections, Ga's p orbital along the axis of Vzz holds 0.82 electrons, and the two across it 0.56 each on average. These counts move charge from anions to cations, so they compare only between sites with like neighbours, and to about 0.03 electron. In our tests such counts followed large changes of a gradient, but not always those of about 10%.", "At Co, a coarser mesh of k-points may change the gradient by up to a quarter, or by 0.04 × 10²¹ V/m² where it is small.", "The remaining notes are on the crystal's structure and ground state.", "Only some starts reach its moments, and DFT often gives such a metal moments that the real one lacks, so this one's may not be real."]}, "run_times": {"this_property": ["r²SCAN single point with electric field gradients, 2 runs (10 atoms, spin-polarised): 30 s (1,960 k-points) and 30 s (968 k-points) on 16 vCPUs (AMD EPYC).", "r²SCAN single point (10 atoms, 432 k-points, spin-polarised): 15 s on 16 vCPUs (AMD EPYC).", "Together these used 20 vCPU-minutes."]}}